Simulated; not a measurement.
{"formula": "Li5Pd6Ge", "space_group": "Cmmm", "property": "optical response and colour of a metal", "method": {"name": "r²SCAN", "program": "dft", "known_error": "In our tests on 21 metals, its reflectance near 633 nm missed the measured one by 4 percentage points in the median, but by 19 to 28 in copper, TiN and AuAl₂, and in an earlier test by 38 in VN."}, "notes": ["The spectrum is that of independent particles, without local fields or spin–orbit coupling. The free electrons' damping isn't calculated, but taken as 0.1 eV. The transitions between bands are smeared by 0.1 eV, and their lifetimes, which would smooth peaks and dips, are left out.", "A reflectance is a flat surface's at normal incidence, and the colour is that of its mirror reflection in daylight. They and ε are means over polarisations. The film is free-standing and has that mean ε, and the sunlight is AM1.5G. The sphere is far smaller than the wavelength, and a value for a range is a mean over photon energy.", "The lowest plasmon is taken as the first energy at which ε₁ rises through zero with an ε₂ under 2, or under 5 if that zero is sharp."], "structure": {"cell": {"a": 4.226, "b": 12.587, "c": 5.911}, "sites": [["Li", "2a", 0, 0, 0], ["Li", "4i", 0, 0.3347, 0], ["Li", "4j", 0, 0.3293, 0.5], ["Pd", "4l", 0, 0.5, 0.2542], ["Pd", "8n", 0, 0.1646, 0.2485], ["Ge", "2d", 0, 0, 0.5]], "relaxed_in": "r²SCAN", "starting_structure": "a calculated one from the Open Quantum Materials Database"}, "values": {"unscreened_plasma_energy_of_free_electrons_eV": 4.97, "least_unscreened_plasma_energy_over_polarisations_eV": 4.61, "polarisation_of_plasmon_and_onset": "along a", "lowest_plasmon_eV": null, "interband_onset_eV": null, "reflectance_percent": {"450 nm": 57, "550 nm": 62, "633 nm": 64, "650 nm": 66}, "permittivity_at_633_nm": {"ε1": -9.6, "ε2": 15}, "interband_ε2": {"0.5 eV": 68, "0.75 eV": 53, "1 eV": 43, "1.25 eV": 33, "1.5 eV": 23, "2 eV": 15, "3 eV": 8.6, "5 eV": 4.0}, "plasmonic_quality_−ε1/ε2_at_633_nm": 0.63, "colour_CIELAB": {"L*": 83, "a*": 0, "b*": 4, "C*": 4}, "sunlight_absorbed_by_an_opaque_piece_percent": 33, "daylight_through_a_10_nm_film_percent": 29, "width_of_hyperbolic_range_eV": 0.0, "absorption_of_a_small_sphere_in_water_um2_per_um3": {"400 to 700 nm": 22, "700 to 1350 nm": 4.3}, "mean_interband_ε2_from_800_to_2500_nm": 42}, "ground_state": {"method": "r²SCAN", "program": "dft", "energy_above_hull_meV_per_atom": 0, "magnetic_order": "none"}, "notes_on_the_results": {"notes": ["The free electrons' plasma energy is 4.97 eV (5.3 along a, 5.0 along b and 4.6 along c). The plasmon is given for light polarised along a, where the crystal conducts best. That polarisation's ε₁ first rises through zero at 7.34 eV, but with an ε₂ of 2.2 that is too damped to count as a plasmon. With such a loss a zero counts only if its width is under a fifth of its energy, and this one's width is 7.15 eV. That polarisation has no plasmon up to 24 eV.", "For light polarised along a, the ε₂ of the transitions between bands is already over 1 at 0.3 eV, the lowest energy that is looked at, so no onset is given.", "The absorption of a small sphere of it in water has no strong, clear peak between 0.5 and 5 eV, but rises to 108 μm² per μm³ by 5 eV. The sphere's plasmon needs ε₁ near −3.5 and a small ε₂.", "From 7.34 eV to 7.62 eV, ε₁ is negative for one polarisation and positive for another. But to count as hyperbolic it has to be larger in size than ε₂ in both, and no such range is 0.05 eV wide. Within that stretch it comes nearest at 7.48 eV, where ε is 0.11 + 2.1i along a, −0.03 + 2.1i along b and −0.10 + 2.1i along c."]}, "run_times": {"this_property": ["r²SCAN single point with independent-particle optics (12 atoms, 420 k-points, 210-point k-mesh for the optics, 150 bands, k·p interpolation between the k-points): 3.2 min on 4 vCPUs (Intel Xeon)."]}}